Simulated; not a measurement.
{"formula": "Rb2NaYF6", "space_group": "Fm-3m", "property": "dielectric response", "method": {"name": "r²SCAN perturbation theory, at 0 K", "program": "dft", "known_error": "In our tests against measurements, in r²SCAN, electronic permittivities of main-group and closed-shell compounds were typically 4% too high (65 crystals)."}, "notes": ["The indices and the reflectance, at normal incidence, hold well below the gap and above the vibrations, and the polarisability is by Clausius and Mossotti's relation.", "Tensors have x along a and y in the plane of a and b, and a Born tensor is that of the atom at its site's listed position, with a row for each direction of the field.", "The listed frequencies are harmonic, at Γ and transverse, with each degenerate set given once, and a negative one is imaginary. Stability away from Γ wasn't calculated.", "The remaining notes are on the crystal's structure and ground state.", "The gap of a halide in r²SCAN is typically 25 to 35% too narrow, by our tests."], "caution": "Some of these results are doubtful; see the notes after them.", "values": {"static_permittivity": null, "electronic_permittivity": 2.06, "ionic_permittivity": null, "refractive_index": 1.43, "principal_refractive_indices": [1.434, 1.434, 1.434], "birefringence": 0.0, "reflectance_below_the_gap": 0.032, "electronic_polarisability_Å3_per_formula_unit": 10.7, "static_permittivity_tensor": null, "electronic_permittivity_tensor": [[2.06, 0, 0], [0, 2.06, 0], [0, 0, 2.06]], "born_charges_e": [{"site": "Rb", "mean": 1.2}, {"site": "Na", "mean": 1.12}, {"site": "Y", "mean": 3.33}, {"site": "F", "mean": -1.14, "tensor": [[-1.54, 0, 0], [0, -0.95, 0], [0, 0, -0.95]]}], "infrared_active_frequencies_cm-1": [72, 171, 243, 427], "permittivity_that_each_adds": null, "other_optical_frequencies_cm-1": [-42, 66, 101, 199, 400, 500], "highest_polar_longitudinal_frequency_cm-1": 492}, "structure": {"cell": {"a": 8.829}, "sites": [["Rb", "8c", 0.25, 0.25, 0.25], ["Na", "4a", 0, 0, 0], ["Y", "4b", 0.5, 0.5, 0.5], ["F", "24e", 0.2554, 0, 0]], "relaxed_in": "r²SCAN", "starting_structure": "a measured one from the Crystallography Open Database"}, "ground_state": {"method": "r²SCAN", "program": "dft", "energy_above_hull_meV_per_atom": 3, "magnetic_order": "none"}, "notes_on_the_results": {"notes": ["The static permittivity is too unsure to count as a result. A vibration at Γ is imaginary, at 42i cm⁻¹, so in r²SCAN the crystal would distort, unless zero-point motion or heat holds it. The ions' response holds only at a minimum. Moving the atoms along the vibration at 42i cm⁻¹ would lower the space group to I4/m, R-3 or C2/m, or further, depending on how its components are combined. As calculated, the static permittivity would be 10.7.", "The lowest optical vibration's kinetic energy is 100% F, and the highest one's 100% F.", "The structure's symmetry forbids piezoelectricity."]}, "run_times": {"this_property": ["r²SCAN DFPT Γ-point phonons, permittivity and Born charges with their ground state (10 atoms, 4×4×4 k-mesh, further k-points of its own for the field's response): 34 s on 4 vCPUs (AMD EPYC)."]}}